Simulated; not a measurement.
{"material": "amorphous SiO₂/largely crystalline HfO₂ with an oxide layer of 75% Al and 25% Po", "family": "dipole layers between amorphous silica and largely crystalline hafnia", "design": {"dopant": "Po", "codopant": "Al", "share": 75}, "added_cations_1e14_per_cm2": {"Al": 5.44, "Po": 1.81}, "method": "Learned potentials made this structure. NEP89 quenched the two films, and PET-MAD relaxed them, and then, with every mass set to 25 u, melted the middle of the stack at 5000 K, held it at 3200 K for 4.5 ps, cooled it to 1400 K in 9 ps and then to 100 K, and relaxed it. r²SCAN at 500 eV (PAW, Γ point, dipole correction) then relaxed it for up to 12 steps, towards 0.12 eV/Å. Atoms tagged 0 stayed where the potentials put them, and those tagged 2 moved as one body. The undoped stacks' and crystalline oxides' values were calculated beforehand in the DFT code, with the same PAW files. A threshold shift is the vacuum step of a blank, which is the same stack with a layer of HfO₂, less this stack's.", "check_against_measurements": "This method missed its check: for six elements, differences between mean shifts were 0.32 V off, where 0.25 was allowed and predicting no change gives 0.44. That supports a large change's direction, and not its size. The other quantities are unchecked. Measured with Al alone, in other stacks: +40 mV for each 10¹⁴/cm² (Suarez-Segovia et al., IEEE Electron Device Letters), and +0.12 V for 0.56 nm of its oxide (Zheng et al., IEEE Transactions on Electron Devices, 2022). No measured shift was compared for Po.", "limits": "There is no silicon channel, gate metal or fixed charge, and the layer was put at the interface by hand. The potentials have no explicit long-range electrostatics. PET-MAD's energies favour large dipoles more than r²SCAN's do, so it probably exaggerates differences between layers. The slab's free faces can set its gap. The melt's height is fixed by an assumed volume for each oxide, which the added thickness mostly repeats.", "note": "This is one small glass. Its step scatters from glass to glass by 0.6 to 1.2 V, depending on the layer, so only the mean of many is a prediction. A state's shares are as the DFT code divides it among the atoms, and another division would give other shares.", "zero_of_the_shifts": "The blank only adds HfO₂ to HfO₂, which should shift nothing, yet its vacuum step lies 0.26 ± 0.05 V from that of the stack with no layer, for an unknown cause. So the zero of these shifts is unsure by about that much, and those from the blank were mostly more negative than the measured ones.", "threshold_shift_of_all_cells_V": {"mean": -0.368, "standard_error": 0.079, "cells": 126, "mean_from_the_stack_with_no_layer": -0.106}, "r2SCAN": {"vacuum_step_hafnia_less_silica_eV": -0.485, "slab_gap_eV": 1.422, "highest_filled_state_shares": {"Si": 0.0, "O": 0.96, "Hf": 0.04, "Po": 0.0, "Al": 0.0}, "lowest_empty_state_shares": {"Si": 0.02, "O": 0.48, "Hf": 0.02, "Po": 0.48, "Al": 0.01}, "threshold_shift_V": -1.607, "largest_force_left_eV_per_angstrom": 0.105, "dopants": {"Al": {"effective_coordination_number": 4.15, "oxygen_bond_angstrom": 1.805, "share_of_its_oxygens_on_Si": 0.35, "share_of_its_oxygens_on_Hf": 0.65}, "Po": {"effective_coordination_number": 4.3, "oxygen_bond_angstrom": 2.18, "share_of_its_oxygens_on_Si": 0.5, "share_of_its_oxygens_on_Hf": 0.8}}, "Si_O_Si_bridges": 40, "oxygens_on_one_Si": 16, "O_O_bonds": 0}, "structure_from_the_learned_potentials": {"cell_angstrom": [10.5, 10.5, 29.0], "elements": "Si O Si Si Si O O O O Si O O Si O O O O O Si O O Si O O Si Si O Si O Si O O O O Si O O Si O Si O O O Si Si O Si Si Si O Si O O O Si O O O O O O O O Si O O O O O Si O O O Hf Hf Hf Hf Hf Hf O Hf O Hf O O O O O Hf Hf O O O O Hf O O O Hf O O O O O Hf O O O O Hf Hf Hf Hf O O O O O O O O Hf O Hf O O O Hf O O O O Hf O O O O Hf O Hf O O Hf O Po O O O Al O O O O O Al Po Al O O Al O O Al Al O", "tags": "111101100011101111100011001001100010010001111001001111000110010000110111121221211111212122211222211112121211212212112211112112211122112222221222111111111111111111111", "positions_angstrom": [[3.248, 4.896, 16.198], [10.297, 8.944, 12.673], [6.104, 9.042, 11.183], [2.244, 7.168, 9.656], [8.864, 7.868, 6.536], [10.088, 1.534, 12.491], [1.434, 5.93, 10.327], [5.533, 2.681, 6.874], [7.373, 4.471, 6.234], [2.384, 2.802, 9.09], [2.89, 10.236, 12.343], [9.095, 3.658, 10.572], [4.699, 4.982, 11.894], [10.433, 10.126, 8.765], [5.334, 10.294, 10.559], [8.714, 1.065, 9.974], [7.96, 5.833, 9.802], [3.189, 1.551, 9.811], [7.957, 7.396, 9.552], [9.747, 3.645, 5.585], [7.304, 3.575, 8.678], [9.928, 2.061, 5.965], [6.526, 7.991, 10.064], [2.98, 7.912, 13.599], [4.35, 5.27, 8.994], [6.373, 3.944, 7.384], [2.556, 8.192, 10.879], [0.784, 9.171, 7.753], [3.167, 4.187, 8.875], [0.479, 1.562, 13.826], [0.7, 4.703, 12.612], [6.188, 0.344, 5.855], [8.029, 0.079, 7.7], [1.421, 7.861, 8.438], [1.594, 4.588, 11.278], [2.064, 2.247, 7.626], [4.922, 0.519, 8.208], [5.815, 2.262, 11.986], [10.311, 8.581, 6.616], [8.949, 4.845, 6.367], [3.718, 6.763, 9.073], [4.938, 8.537, 12.197], [3.024, 5.691, 17.576], [8.554, 4.422, 9.283], [4.712, 1.018, 9.711], [1.906, 10.106, 7.069], [2.13, 1.106, 6.493], [8.897, 8.336, 12.094], [5.07, 1.144, 6.708], [5.334, 5.141, 7.725], [3.304, 0.828, 13.466], [7.473, 9.374, 12.13], [5.52, 2.256, 10.407], [5.082, 6.173, 12.846], [7.746, 10.481, 6.095], [3.649, 1.097, 5.909], [9.071, 6.394, 5.862], [5.197, 5.104, 10.364], [5.579, 3.746, 12.57], [9.815, 1.931, 7.594], [0.899, 1.515, 5.494], [4.855, 1.29, 12.937], [9.45, 4.824, 7.924], [9.256, 0.728, 8.533], [8.181, 7.773, 8.022], [7.981, 8.925, 5.655], [1.156, 0.28, 17.308], [7.322, 1.756, 12.328], [8.751, 1.072, 5.378], [3.299, 8.699, 12.198], [9.073, 8.083, 10.512], [1.341, 3.291, 10.266], [1.805, 0.984, 19.938], [7.032, 9.251, 23.193], [3.364, 10.183, 19.582], [8.782, 6.667, 22.094], [5.28, 1.415, 22.092], [3.498, 5.221, 19.467], [5.28, 6.664, 22.095], [8.286, 0.244, 15.292], [7.043, 0.219, 19.416], [6.364, 1.85, 15.158], [4.686, 2.436, 18.358], [7.527, 8.99, 18.398], [1.779, 0.046, 23.563], [6.575, 1.395, 17.827], [0.035, 5.258, 21.615], [9.202, 0.981, 17.357], [0.031, 9.253, 23.194], [1.78, 6.665, 22.099], [0.027, 0.007, 21.61], [6.831, 6.344, 15.045], [1.902, 6.508, 19.883], [3.529, 0.002, 21.608], [0.031, 4.001, 23.196], [7.032, 2.528, 21.804], [1.778, 2.852, 23.619], [5.21, 6.578, 19.724], [5.723, 7.904, 18.18], [1.894, 4.735, 15.367], [8.565, 6.744, 20.024], [8.782, 8.102, 23.621], [0.448, 0.18, 14.671], [5.28, 0.043, 23.564], [6.895, 0.258, 13.964], [0.032, 7.784, 21.804], [7.297, 6.566, 17.857], [5.218, 1.306, 19.991], [8.779, 0.044, 23.568], [5.11, 7.379, 14.45], [8.782, 1.416, 22.094], [3.531, 9.251, 23.192], [0.146, 1.393, 18.784], [1.78, 8.105, 23.622], [6.074, 9.126, 14.496], [3.766, 0.597, 17.827], [7.033, 0.001, 21.608], [3.53, 7.777, 21.806], [2.491, 8.718, 18.507], [5.26, 9.342, 19.452], [3.115, 3.342, 19.109], [2.91, 9.747, 16.561], [0.03, 2.535, 21.801], [9.681, 4.471, 17.292], [7.862, 3.495, 16.324], [7.032, 7.778, 21.805], [8.778, 5.293, 23.566], [10.065, 9.928, 16.32], [8.805, 1.127, 19.915], [10.202, 8.674, 18.22], [5.281, 2.851, 23.618], [3.527, 5.25, 21.612], [7.159, 5.268, 19.492], [5.532, 4.17, 18.947], [7.028, 5.252, 21.61], [3.53, 2.528, 21.805], [5.279, 5.293, 23.568], [3.529, 4.0, 23.196], [8.782, 2.852, 23.621], [1.778, 1.417, 22.09], [8.518, 4.109, 18.806], [5.281, 8.102, 23.619], [7.031, 3.999, 23.194], [1.78, 5.294, 23.575], [6.126, 4.005, 15.231], [1.39, 8.512, 15.887], [10.291, 6.263, 17.916], [9.682, 5.378, 15.115], [8.945, 2.084, 11.332], [4.358, 5.718, 15.363], [3.518, 0.168, 14.913], [10.486, 2.797, 14.75], [2.099, 1.895, 13.463], [9.404, 8.096, 15.301], [0.498, 4.392, 14.33], [0.722, 7.689, 14.142], [7.744, 1.609, 16.489], [4.543, 8.313, 16.567], [3.143, 4.558, 11.833], [8.81, 7.562, 18.482], [4.28, 3.506, 16.421], [0.402, 3.148, 17.992], [1.083, 7.469, 18.584], [8.497, 6.661, 14.677], [8.557, 7.032, 12.958]]}, "structure_after_r2SCAN": {"cell_angstrom": [10.5, 10.5, 29.0], "elements": "Si O Si Si Si O O O O Si O O Si O O O O O Si O O Si O O Si Si O Si O Si O O O O Si O O Si O Si O O O Si Si O Si Si Si O Si O O O Si O O O O O O O O Si O O O O O Si O O O Hf Hf Hf Hf Hf Hf O Hf O Hf O O O O O Hf Hf O O O O Hf O O O Hf O O O O O Hf O O O O Hf Hf Hf Hf O O O O O O O O Hf O Hf O O O Hf O O O O Hf O O O O Hf O Hf O O Hf O Po O O O Al O O O O O Al Po Al O O Al O O Al Al O", "tags": "111101100011101111100011001001100010010001111001001111000110010000110111121221211111212122211222211112121211212212112211112112211122112222221222111111111111111111111", "positions_angstrom": [[3.139, 5.138, 16.089], [10.292, 9.012, 12.659], [6.112, 9.121, 11.177], [2.253, 7.184, 9.644], [8.864, 7.868, 6.536], [10.024, 1.575, 12.444], [1.427, 5.955, 10.295], [5.533, 2.681, 6.874], [7.373, 4.471, 6.234], [2.384, 2.802, 9.09], [2.848, 10.362, 12.216], [9.096, 3.705, 10.556], [4.659, 5.096, 11.872], [10.433, 10.126, 8.765], [5.391, 10.399, 10.557], [8.694, 1.085, 9.959], [7.945, 5.866, 9.799], [3.185, 1.556, 9.812], [7.945, 7.432, 9.556], [9.747, 3.645, 5.585], [7.304, 3.575, 8.678], [9.928, 2.061, 5.965], [6.515, 8.036, 10.084], [2.912, 8.094, 13.579], [4.35, 5.27, 8.994], [6.373, 3.944, 7.384], [2.575, 8.226, 10.848], [0.784, 9.171, 7.753], [3.167, 4.187, 8.875], [0.438, 1.662, 13.751], [0.651, 4.777, 12.551], [6.188, 0.344, 5.855], [8.029, 0.079, 7.7], [1.421, 7.861, 8.438], [1.573, 4.62, 11.247], [2.064, 2.247, 7.626], [4.922, 0.519, 8.208], [5.78, 2.405, 11.911], [10.311, 8.581, 6.616], [8.949, 4.845, 6.367], [3.718, 6.763, 9.073], [4.912, 8.692, 12.207], [2.885, 5.99, 17.424], [8.54, 4.456, 9.27], [4.72, 1.075, 9.691], [1.906, 10.106, 7.069], [2.13, 1.106, 6.493], [8.891, 8.448, 12.056], [5.07, 1.144, 6.708], [5.334, 5.141, 7.725], [3.245, 0.972, 13.329], [7.481, 9.488, 12.09], [5.485, 2.371, 10.333], [4.984, 6.327, 12.782], [7.746, 10.481, 6.095], [3.649, 1.097, 5.909], [9.071, 6.394, 5.862], [5.203, 5.141, 10.357], [5.572, 3.878, 12.559], [9.815, 1.931, 7.594], [0.899, 1.515, 5.494], [4.782, 1.447, 12.816], [9.45, 4.824, 7.924], [9.256, 0.728, 8.533], [8.181, 7.773, 8.022], [7.981, 8.925, 5.655], [1.001, 0.575, 17.195], [7.276, 1.874, 12.245], [8.751, 1.072, 5.378], [3.253, 8.818, 12.158], [9.068, 8.15, 10.483], [1.338, 3.305, 10.258], [1.654, 1.319, 19.786], [6.848, 9.623, 23.049], [3.209, 10.52, 19.464], [8.598, 7.038, 21.95], [5.096, 1.787, 21.948], [3.333, 5.548, 19.34], [5.096, 7.036, 21.952], [8.255, 0.507, 15.156], [6.861, 0.551, 19.284], [6.285, 2.071, 15.009], [4.514, 2.769, 18.228], [7.376, 9.333, 18.236], [1.595, 0.418, 23.419], [6.428, 1.726, 17.678], [-0.149, 5.63, 21.471], [9.055, 1.252, 17.247], [-0.152, 9.625, 23.05], [1.596, 7.037, 21.955], [-0.156, 0.379, 21.466], [6.731, 6.425, 14.931], [1.736, 6.838, 19.716], [3.345, 0.374, 21.464], [-0.153, 4.373, 23.052], [6.848, 2.9, 21.66], [1.595, 3.223, 23.476], [5.049, 6.927, 19.581], [5.57, 8.238, 18.05], [1.798, 4.945, 15.243], [8.368, 7.096, 19.874], [8.598, 8.474, 23.477], [0.467, 0.276, 14.602], [5.096, 0.415, 23.421], [6.832, 0.432, 13.894], [-0.152, 8.156, 21.66], [7.133, 6.892, 17.696], [5.036, 1.642, 19.842], [8.595, 0.416, 23.425], [4.992, 7.613, 14.38], [8.598, 1.788, 21.95], [3.347, 9.623, 23.048], [-0.042, 1.686, 18.721], [1.597, 8.477, 23.479], [6.135, 9.252, 14.48], [3.61, 0.912, 17.678], [6.849, 0.373, 21.464], [3.346, 8.149, 21.663], [2.346, 9.049, 18.387], [5.11, 9.686, 19.302], [2.949, 3.672, 18.973], [2.75, 10.059, 16.457], [-0.154, 2.907, 21.657], [9.508, 4.767, 17.245], [7.765, 3.769, 16.162], [6.848, 8.15, 21.661], [8.594, 5.665, 23.422], [9.93, 10.182, 16.272], [8.612, 1.475, 19.774], [10.044, 8.99, 18.098], [5.097, 3.223, 23.474], [3.343, 5.622, 21.468], [6.963, 5.62, 19.375], [5.35, 4.524, 18.773], [6.844, 5.624, 21.466], [3.346, 2.9, 21.661], [5.095, 5.664, 23.424], [3.346, 4.372, 23.052], [8.598, 3.224, 23.478], [1.594, 1.789, 21.946], [8.31, 4.432, 18.709], [5.097, 8.474, 23.475], [6.847, 4.371, 23.05], [1.597, 5.666, 23.431], [6.011, 4.249, 15.115], [1.274, 8.664, 15.918], [10.12, 6.59, 17.778], [9.636, 5.58, 15.0], [8.902, 2.134, 11.287], [4.264, 5.934, 15.25], [3.489, 0.332, 14.771], [10.427, 2.9, 14.661], [2.035, 2.031, 13.337], [9.281, 8.27, 15.233], [0.409, 4.503, 14.26], [0.614, 7.827, 14.211], [7.624, 1.887, 16.359], [4.396, 8.566, 16.417], [3.124, 4.601, 11.81], [8.63, 7.886, 18.338], [4.135, 3.747, 16.297], [0.216, 3.438, 17.909], [0.941, 7.785, 18.414], [8.39, 6.822, 14.606], [8.496, 7.146, 12.895]]}, "run_times": ["melt and quench of 2 cells with the learned potential PET-MAD, 64 runs (165 atoms): 3,810 to 7,407 s each on 4 vCPUs (AMD EPYC).", "r²SCAN relaxation, 127 runs (165 atoms): 298 to 1,766 s each on 16 vCPUs (AMD EPYC, Intel Xeon).", "HSE06 single point, 4 runs (165 atoms): 636 to 881 s each on 16 vCPUs (AMD EPYC, Intel Xeon)."]}